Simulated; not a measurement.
{"formula": "K2AuAsS4", "space_group": "P2_1/m", "property": "infrared spectrum", "method": {"name": "r²SCAN+rVV10, from the harmonic vibrations at Γ and the Born charges, with the response to a field in r²SCAN", "program": "dft", "known_error": "In our tests of r²SCAN on 200 measured infrared and Raman lines of 41 crystals, half of the frequencies were within 1.6% and nine in ten within 7%, soft ones worst, but no intensity was compared with a measurement."}, "notes": ["By symmetry, the optical modes are 13Ag + 8Bg, seen in Raman spectra alone; and 10Au + 14Bu, seen in infrared spectra alone.", "Only a few kinds of bond are examined in naming a mode's motion, so it may also stretch others.", "The lines are at their harmonic, transverse frequencies. Stability away from Γ wasn't calculated. Intensities are areas, averaged over directions and for a mole of the formula as it's written. A relative one has the largest as 100, and is null where symmetry forbids the line. Brackets give the direction of the field that is absorbed. Only the main shares of the kinetic energy are given.", "The values leave out spin–orbit coupling."], "caution": "Some of these results are doubtful; see the notes after them.", "structure": {"cell": {"a": 6.48, "b": 6.84, "c": 9.457, "beta": 91.64}, "sites": [["K", "2e", 0.1971, 0.25, 0.5352], ["K", "2e", 0.5486, 0.25, 0.1622], ["Au", "2a", 0, 0, 0], ["As", "2e", 0.7183, 0.25, 0.7195], ["S", "2e", 0.4368, 0.25, 0.8319], ["S", "2e", 0.6894, 0.25, 0.4935], ["S", "4f", 0.0985, 0.0159, 0.2349]], "relaxed_in": "r²SCAN+rVV10", "starting_structure": "a calculated one from the Materials Project"}, "values": {"infrared_active_lines": 24, "strongest_line_cm-1": 384, "its_intensity_km_per_mol": 346, "total_intensity_km_per_mol": 1481, "highest_polar_longitudinal_frequency_cm-1": 469, "lines": [{"frequency_cm-1": 23, "symmetry": "Au (∥ b)", "relative_intensity": 1, "raman_active": false, "kinetic_energy": "Au 59%, S 34%"}, {"frequency_cm-1": 37, "symmetry": "Au (∥ b)", "relative_intensity": 0, "raman_active": false, "kinetic_energy": "Au 68%, S 29%"}, {"frequency_cm-1": 45, "symmetry": "Bu (⊥ b)", "relative_intensity": 0, "raman_active": false, "kinetic_energy": "Au 96%"}, {"frequency_cm-1": 48, "symmetry": "Ag", "relative_intensity": null, "raman_active": true, "kinetic_energy": "S 45%, K 30%, As 26%"}, {"frequency_cm-1": 48, "symmetry": "Bg", "relative_intensity": null, "raman_active": true, "kinetic_energy": "S 54%, As 27%, K 19%"}, {"frequency_cm-1": 54, "symmetry": "Bu (⊥ b)", "relative_intensity": 2, "raman_active": false, "kinetic_energy": "Au 34%, S 29%, K 28%"}, {"frequency_cm-1": 56, "symmetry": "Bg", "relative_intensity": null, "raman_active": true, "kinetic_energy": "S 92%"}, {"frequency_cm-1": 68, "symmetry": "Au (∥ b)", "relative_intensity": 1, "raman_active": false, "kinetic_energy": "K 76%"}, {"frequency_cm-1": 71, "symmetry": "Au (∥ b)", "relative_intensity": 13, "raman_active": false, "kinetic_energy": "K 56%, Au 35%"}, {"frequency_cm-1": 73, "symmetry": "Bu (⊥ b)", "relative_intensity": 9, "raman_active": false, "kinetic_energy": "K 77%, Au 21%"}, {"frequency_cm-1": 74, "symmetry": "Ag", "relative_intensity": null, "raman_active": true, "kinetic_energy": "K 78%"}, {"frequency_cm-1": 78, "symmetry": "Ag", "relative_intensity": null, "raman_active": true, "kinetic_energy": "K 58%, S 32%"}, {"frequency_cm-1": 82, "symmetry": "Bg", "relative_intensity": null, "raman_active": true, "kinetic_energy": "K 93%"}, {"frequency_cm-1": 91, "symmetry": "Bu (⊥ b)", "relative_intensity": 8, "raman_active": false, "kinetic_energy": "K 56%, Au 22%, S 19%"}, {"frequency_cm-1": 96, "symmetry": "Au (∥ b)", "relative_intensity": 4, "raman_active": false, "kinetic_energy": "S 52%, K 27%, Au 19%"}, {"frequency_cm-1": 101, "symmetry": "Bg", "relative_intensity": null, "raman_active": true, "kinetic_energy": "K 82%"}, {"frequency_cm-1": 109, "symmetry": "Au (∥ b)", "relative_intensity": 10, "raman_active": false, "kinetic_energy": "S 42%, Au 31%"}, {"frequency_cm-1": 115, "symmetry": "Ag", "relative_intensity": null, "raman_active": true, "kinetic_energy": "K 83%"}, {"frequency_cm-1": 118, "symmetry": "Bu (⊥ b)", "relative_intensity": 4, "raman_active": false, "kinetic_energy": "K 58%, S 27%"}, {"frequency_cm-1": 123, "symmetry": "Ag", "relative_intensity": null, "raman_active": true, "kinetic_energy": "K 59%, S 37%"}, {"frequency_cm-1": 126, "symmetry": "Au (∥ b)", "relative_intensity": 0, "raman_active": false, "kinetic_energy": "S 75%, Au 16%"}, {"frequency_cm-1": 131, "symmetry": "Bg", "relative_intensity": null, "raman_active": true, "kinetic_energy": "S 97%"}, {"frequency_cm-1": 131, "symmetry": "Bu (⊥ b)", "relative_intensity": 5, "raman_active": false, "kinetic_energy": "K 79%"}, {"frequency_cm-1": 139, "symmetry": "Ag", "relative_intensity": null, "raman_active": true, "kinetic_energy": "K 44%, S 33%, As 24%"}, {"frequency_cm-1": 145, "symmetry": "Bu (⊥ b)", "relative_intensity": 15, "raman_active": false, "kinetic_energy": "S 41%, K 40%"}, {"frequency_cm-1": 162, "symmetry": "Ag", "relative_intensity": null, "raman_active": true, "kinetic_energy": "S 43%, K 36%, As 21%"}, {"frequency_cm-1": 174, "symmetry": "Bu (⊥ b)", "relative_intensity": 5, "raman_active": false, "kinetic_energy": "S 47%, K 20%, As 20%"}, {"frequency_cm-1": 182, "symmetry": "Bg", "relative_intensity": null, "raman_active": true, "kinetic_energy": "S 81%, As 19%"}, {"frequency_cm-1": 184, "symmetry": "Au (∥ b)", "relative_intensity": 11, "raman_active": false, "kinetic_energy": "S 75%, As 24%"}, {"frequency_cm-1": 189, "symmetry": "Bu (⊥ b)", "relative_intensity": 12, "raman_active": false, "kinetic_energy": "S 86%"}, {"frequency_cm-1": 190, "symmetry": "Ag", "relative_intensity": null, "raman_active": true, "kinetic_energy": "S 80%"}, {"frequency_cm-1": 212, "symmetry": "Ag", "relative_intensity": null, "raman_active": true, "kinetic_energy": "S 81%"}, {"frequency_cm-1": 217, "symmetry": "Bu (⊥ b)", "relative_intensity": 21, "raman_active": false, "kinetic_energy": "S 69%, As 21%"}, {"frequency_cm-1": 329, "symmetry": "Bg", "relative_intensity": null, "raman_active": true, "kinetic_energy": "S 88%"}, {"frequency_cm-1": 336, "symmetry": "Ag", "relative_intensity": null, "raman_active": true, "kinetic_energy": "S 97%"}, {"frequency_cm-1": 340, "symmetry": "Au (∥ b)", "relative_intensity": 2, "raman_active": false, "kinetic_energy": "S 79%, Au 18%"}, {"frequency_cm-1": 351, "symmetry": "Bu (⊥ b)", "relative_intensity": 15, "raman_active": false, "kinetic_energy": "S 86%"}, {"frequency_cm-1": 383, "symmetry": "Bu (⊥ b)", "relative_intensity": 15, "raman_active": false, "kinetic_energy": "S 94%", "motion": "stretches As–S"}, {"frequency_cm-1": 384, "symmetry": "Au (∥ b)", "relative_intensity": 100, "raman_active": false, "kinetic_energy": "S 68%, As 32%", "motion": "stretches As–S"}, {"frequency_cm-1": 386, "symmetry": "Ag", "relative_intensity": null, "raman_active": true, "kinetic_energy": "S 96%", "motion": "stretches As–S"}, {"frequency_cm-1": 394, "symmetry": "Bg", "relative_intensity": null, "raman_active": true, "kinetic_energy": "S 72%, As 28%", "motion": "stretches As–S"}, {"frequency_cm-1": 419, "symmetry": "Bu (⊥ b)", "relative_intensity": 82, "raman_active": false, "kinetic_energy": "S 72%, As 28%", "motion": "stretches As–S"}, {"frequency_cm-1": 421, "symmetry": "Ag", "relative_intensity": null, "raman_active": true, "kinetic_energy": "S 72%, As 28%", "motion": "stretches As–S"}, {"frequency_cm-1": 448, "symmetry": "Bu (⊥ b)", "relative_intensity": 94, "raman_active": false, "kinetic_energy": "S 63%, As 37%", "motion": "stretches As–S"}, {"frequency_cm-1": 450, "symmetry": "Ag", "relative_intensity": null, "raman_active": true, "kinetic_energy": "S 63%, As 37%", "motion": "stretches As–S"}]}, "ground_state": {"method": "r²SCAN+rVV10", "program": "dft", "energy_above_hull_meV_per_atom": 0, "magnetic_order": "none"}, "notes_on_the_results": {"notes": ["The second strongest line, at 448 cm⁻¹, is 94% as strong as the strongest, so a small error could make them change places.", "The Born charges, as means over directions and each element's atoms, are 1.25 for K, 0.25 for Au, 2.90 for As and −1.41 for S. A line's dipole needn't follow from the mean Born charges, since their principal values run from −0.20 to 0.62 for Au and from −2.79 to −0.72 for S.", "The remaining notes are on the crystal's structure and ground state.", "At its size, the gap in r²SCAN+rVV10 is typically 20 to 40% too narrow, by our tests, and can be under half the real one."]}, "run_times": {"this_property": ["r²SCAN+rVV10 finite-difference Γ-point phonons with their ground state, 2 runs (16 atoms): 3.1 min (60 k-points) and 9.4 min (240 k-points) on 16 vCPUs (AMD EPYC).", "r²SCAN DFPT permittivity and Born charges with their ground state (16 atoms, 60 k-points, further k-points of its own for the field's response): 99 s on 16 vCPUs (AMD EPYC).", "Together these used 3.8 vCPU-hours."]}}